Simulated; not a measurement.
{"formula": "BaCaF5", "space_group": "Pmmm", "property": "Bader charges", "method": {"name": "r²SCAN, with Bader's analysis of the density", "program": "our DFT code", "known_error": "In our tests on over 100 crystals, our DFT code's and VASP's mean charges of an element differed by 0.01 e in the median, and by about 0.3 e at most, in perchlorates, where our DFT code's match a calculation with all the electrons."}, "notes": ["Sites are numbered by element in the order of the structure's list, and are given only where an element's atoms differ by 0.05 e or more.", "A Bader charge is not an oxidation state: in a salt it's usually smaller, and in an alloy it also counts how the atoms share the space.", "Our own script averages the atoms' charges, and gives any maximum of the density on a bond between two like atoms of a non-metal or metalloid to those atoms.", "Electrons between the atoms, as in an electride, count as an atom's unless the density has a maximum there.", "The remaining notes are on the crystal's structure and ground state.", "r²SCAN can give a metal moments that are too large, or that the real one lacks, and can choose the wrong order."], "caution": "The crystal's structure or ground state is in some doubt; see the notes after the results.", "structure": {"cell": {"a": 4.06, "b": 6.116, "c": 8.207}, "sites": [["Ba", "1a", 0, 0, 0], ["Ba", "1c", 0, 0, 0.5], ["Ca", "2t", 0.5, 0.5, 0.2287], ["F", "2o", 0.5, 0.2848, 0], ["F", "2p", 0.5, 0.3376, 0.5], ["F", "2s", 0.5, 0, 0.2823], ["F", "4u", 0, 0.3017, 0.2492]], "relaxed_in": "r²SCAN", "starting_structure": "a calculated one from the Alexandria database"}, "values": {"mean_charges_e": {"Ba": 1.74, "Ca": 1.71, "F": -0.69}, "charges_of_unlike_sites_e": {"F1": -0.83, "F2": -0.49, "F3": -0.68, "F4": -0.72}, "mean_basin_volumes_Å3": {"Ba": 22.0, "Ca": 11.4, "F": 13.7}}, "ground_state": {"method": "r²SCAN", "program": "our DFT code", "energy_above_hull_meV_per_atom": 63, "magnetic_order": "ferromagnetic", "kind_of_order_is_decided_in_this_method": false}, "notes_on_the_results": {"notes": ["The remaining notes are on the crystal's structure and ground state.", "The crystal's relaxation began in space group P4/mmm with 7 atoms in the primitive cell, and didn't keep that symmetry.", "The magnetic order is undecided, since the lowest states are too close to rank with confidence.", "The ground state's Fermi level lies about 0.2 eV below a gap of about 0.6 eV, with 1 hole between them for every 14 atoms. The crystal's carriers and moments are those of holes in its anions' p bands. A functional without exact exchange spreads such holes too far, and so can a hybrid on the same symmetric structure. A real crystal would probably trap them, on single anions or in bonds between two, and not be a magnetic metal."]}, "run_times": {"this_property": ["Our DFT code, r²SCAN single point with Bader charges (28 atoms, 256 k-points, spin-polarised): 1.9 min on 16 vCPUs (AMD EPYC)."]}}